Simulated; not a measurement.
{"formula": "Na4CuTeO6", "space_group": "C2/c", "property": "electric field gradients and quadrupole couplings", "method": {"name": "r²SCAN+U (U = 3 eV on Cu)", "program": "dft", "known_error": "In our tests on 74 crystals, none a known magnet or with a U, 83 quadrupole couplings lay typically 10% from the measured ones, but small ones can be far off, and in four salts with nearly degenerate d orbitals Fe's Mössbauer splittings were mostly 1.6 to 3 times too large."}, "notes": ["The gradients are for atoms at rest. Vzz is the tensor's principal value of largest size. A coupling is the size of eQVzz/h, for the isotope's tabulated quadrupole moment Q (Stone, IAEA, INDC(NDS)-0833, 2021). A site's number counts its element's sites in the structure's order.", "Spin–orbit coupling is left out, which can move the gradients at and beside Te. In our tests it moved some heavy elements' by next to nothing, and Bi's in Bi₂Se₃ by over half.", "The gradients are those of the magnetic state, whose order, uneven filling of the orbitals or slight distortion can give a site a gradient or an asymmetry that the structure's symmetry forbids. Where it makes a site's atoms differ, the largest is given. An NQR line leaves out the hyperfine field of that order, which would split it.", "The remaining notes are on the crystal's structure and ground state.", "In our tests on ten oxides and oxychlorides of divalent Cu, the gap in r²SCAN with a U missed measured ones by 0.4 eV on average, and was from 1.0 too narrow to 0.4 too wide.", "r²SCAN+U can choose the wrong magnetic order, or give one to a crystal that really has none."], "caution": "Some of these results are doubtful; see the notes after them.", "structure": {"cell": {"a": 5.651, "b": 9.897, "c": 10.443, "beta": 104.72}, "sites": [["Na", "4e", 0, 0.224, 0.25], ["Na", "4e", 0, 0.5631, 0.25], ["Na", "8f", 0.2427, 0.413, 0.501], ["Cu", "4c", 0.25, 0.25, 0], ["Te", "4e", 0, 0.895, 0.25], ["O", "8f", 0.0744, 0.2464, 0.6299], ["O", "8f", 0.1076, 0.0298, 0.1498], ["O", "8f", 0.1715, 0.3803, 0.1264]], "relaxed_in": "r²SCAN+U (U = 3 eV on Cu)", "starting_structure": "a calculated one from the Open Quantum Materials Database"}, "values": {"sites": {"Na1": {"Vzz_1e21_V_per_m2": 1.34, "asymmetry": 0.26, "isotope": "23Na", "quadrupole_coupling_size_MHz": 3.37, "highest_NQR_line_MHz": 1.71}, "Na2": {"Vzz_1e21_V_per_m2": -2.09, "asymmetry": 0.6, "isotope": "23Na", "quadrupole_coupling_size_MHz": 5.26, "highest_NQR_line_MHz": 2.78}, "Na3": {"Vzz_1e21_V_per_m2": 1.12, "asymmetry": 0.69, "isotope": "23Na", "quadrupole_coupling_size_MHz": 2.81, "highest_NQR_line_MHz": 1.51}, "Cu": {"Vzz_1e21_V_per_m2": -9.47, "asymmetry": 0.31, "Vzz_axis": "at 90° to its shortest bond (to O)", "isotope": "63Cu", "quadrupole_coupling_size_MHz": 50.4, "highest_NQR_line_MHz": 25.6}, "Te": {"Vzz_1e21_V_per_m2": 8.22, "asymmetry": 0.16}, "O1": {"Vzz_1e21_V_per_m2": 9.5, "asymmetry": 0.82, "isotope": "17O", "quadrupole_coupling_size_MHz": 5.88, "highest_NQR_line_MHz": 1.6}, "O2": {"Vzz_1e21_V_per_m2": 12.8, "asymmetry": 0.17, "isotope": "17O", "quadrupole_coupling_size_MHz": 7.94, "highest_NQR_line_MHz": 2.37}, "O3": {"Vzz_1e21_V_per_m2": 8.69, "asymmetry": 0.76, "isotope": "17O", "quadrupole_coupling_size_MHz": 5.38, "highest_NQR_line_MHz": 1.48}}}, "ground_state": {"method": "r²SCAN+U", "program": "dft", "energy_above_hull_meV_per_atom": 0, "magnetic_order": "ferromagnetic", "kind_of_order_is_decided_in_this_method": false}, "notes_on_the_results": {"notes": ["By Löwdin's projections, Cu's d orbitals hold 9.32 electrons, and dxy + dx²−y² − (dxz + dyz)/2 − dz² is −0.59, with z along the axis of Vzz. These counts move charge from anions to cations, so they compare only between sites with like neighbours, and to about 0.03 electron. A positive imbalance makes Vzz more positive, but uneven p orbitals, which aren't counted, often outweigh it.", "Where the asymmetry is near 1, Vzz's sign and axis say little.", "The remaining notes are on the crystal's structure and ground state.", "The magnetic order is undecided, since the lowest states are too close to rank with confidence.", "The gap depends on the order: in r²SCAN+U and on the same k-points, another state, with opposed spins and no net moment, has a gap that is 0.10 eV wider.", "The electrons with a U may settle in several states, and this is the lowest that a search found in this cell."]}, "run_times": {"this_property": ["r²SCAN+U single point with electric field gradients (24 atoms, 144 k-points, spin-polarised): 41 s on 16 vCPUs (Intel Xeon).", "r²SCAN+U single point (24 atoms, 144 k-points, spin-polarised): 57 s on 16 vCPUs (Intel Xeon).", "Together these used 26 vCPU-minutes."]}}